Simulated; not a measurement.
{"formula": "Sr(OH)Br", "space_group": "C2/m", "property": "band gap", "method": {"name": "HSE06, without phonons or spin–orbit coupling, but for the values that name the coupling", "program": "dft"}, "structure": {"cell": {"a": 11.072, "b": 4.3, "c": 7.292, "beta": 106.85}, "sites": [["Sr", "4i", 0.1999, 0, 0.2733], ["O", "4i", 0.3503, 0, 0.5986], ["H", "4i", 0.4402, 0, 0.618], ["Br", "4i", 0.1072, 0, 0.8191]], "relaxed_in": "r²SCAN", "starting_structure": "a calculated one from the Materials Project"}, "values": {"band_gap_eV": 5.75, "gap_type": "direct", "valence_top_at": "Γ", "conduction_bottom_at": "Γ", "least_direct_gap_eV": 5.75, "band_gap_with_spin_orbit_eV": 5.69}, "ground_state": {"method": "r²SCAN", "program": "dft", "energy_above_hull_meV_per_atom": 0, "band_gap_eV": 5.05, "magnetic_order": "none"}, "notes_on_the_results": {"notes": ["The gap with spin–orbit coupling is HSE06's, less the 0.06 eV that the coupling takes from the gap in r²SCAN on this structure."], "on_the_method": {"known_error": "In our tests on crystals other than halides to which it gave 4 to 6 eV, HSE06 missed 14 measured band gaps by 0.4 eV on average, nearly always too narrow, and 28 edges of absorption by as much, either way."}}, "run_times": {"this_property": ["HSE06 single point with band energies (8 atoms, 36 k-points, bands at 4 k-points): 7 s on 16 vCPUs (Intel Xeon).", "r²SCAN+SOC single point with band energies (8 atoms, 72 k-points, with a search for the band edges over many further k-points): 7 s on 16 vCPUs (AMD EPYC).", "Together these used 3.7 vCPU-minutes.", "Of these, the runs added for a study of the band edges with spin–orbit coupling (methods run: r²SCAN+SOC) used 1.9 vCPU-minutes.", "A calculation may also rest on runs that weren't added for it."]}}